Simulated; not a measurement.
{"formula": "Ag7AsS6", "space_group": "P2_13", "property": "vacancy", "of": {"defect": "S vacancy", "site": ["S", "12b", 0.1298, 0.1216, 0.8632], "charge": 0}, "method": {"name": "r²SCAN supercell, relaxed in a fixed cell", "program": "dft", "known_error": "In 25 pure metals the vacancy's energy was 0.3 eV from the measured one on average and up to 1.1 eV off, and five vacancies other than O's in compounds with a gap were 0.2 to 1.1 eV too low; no alloy or metallic compound was checked, and of magnetic compounds only two oxides, whose O vacancies were 0.3 and 0.9 eV too high."}, "notes": ["It is in a supercell of 112 atoms that repeats every 14.9 Å.", "In the compound the chemical potential of S is at most its element's, and wherever it is lower, the vacancy costs less by as much.", "Only the neutral defect was calculated, though in a crystal with a gap a charged one may cost less.", "An element's sites are numbered in the order in which the structure lists them.", "The remaining notes are on the crystal's structure and ground state.", "r²SCAN puts Cu's and Ag's filled d levels too high, so such a compound's gap is typically 0.6 to 1.1 eV too narrow, and can close."], "structure": {"cell": {"a": 10.512}, "sites": [["Ag", "4a", 0.3491, 0.3491, 0.3491], ["Ag", "12b", 0.013, 0.2793, 0.0096], ["Ag", "12b", 0.074, 0.8993, 0.7356], ["As", "4a", 0.748, 0.748, 0.748], ["S", "4a", 0.2171, 0.2171, 0.2171], ["S", "4a", 0.4818, 0.4818, 0.4818], ["S", "4a", 0.869, 0.869, 0.869], ["S", "12b", 0.1298, 0.1216, 0.8632]], "relaxed_in": "r²SCAN", "starting_structure": "a measured one from the Crystallography Open Database"}, "values": {"formation_energy_with_its_atom_put_in_its_element_eV": 0.72, "the_same_with_no_atom_moved_eV": 1.36, "element_as": "orthorhombic S₈ (space group Fddd)", "change_of_net_moment_muB": 0.0}, "ground_state": {"method": "r²SCAN", "program": "dft", "energy_above_hull_meV_per_atom": 0, "magnetic_order": "none"}, "notes_on_the_results": {"notes": ["Of the sites that DFT relaxed, the cheapest is S4.", "Relaxing moves the nearest atoms: 1 As by 0.34 Å inwards; 2 Ag by 0.38 Å outwards on average. The distances that shorten by 0.4 Å or more, to under 3.6 Å, are 1 Ag–S from 3.13 to 2.73 Å and 1 Ag–S from 4.05 to 3.57 Å.", "The crystal's gap in r²SCAN is 0.83 eV, and the vacancy leaves no level deep in it, and no free electrons or holes. Its filled levels lie in the valence band or near it, so any electrons that it frees have gone there.", "A learned potential (PET-OMat) gave DFT its first guesses, and found no other low minimum by pushing the atoms around this vacancy. From the undistorted crystal, DFT reached the same energy. Also relaxed: S3, 0.08 eV higher (its largest move is Ag's 0.62 Å and its tightest new contact is Ag–Ag at 3.18 Å); S2 from its first guess, 0.25 eV higher (its largest move is Ag's 1.44 Å and its tightest new contact is Ag–Ag at 2.84 Å); S2 from a pushed guess, 0.67 eV higher (its largest move is Ag's 1.49 Å and its tightest new contact is Ag–Ag at 2.87 Å); S1, 0.73 eV higher."]}, "run_times": {"this_property": ["The learned potential PET-OMat, relaxations of a supercell with a vacancy (111 atoms, 4 defect positions): 99 s on 16 vCPUs (Intel Xeon).", "r²SCAN relaxation in a fixed cell, 10 runs (2×2×2 k-mesh): from 10 min (111 atoms, 5 steps) to 53 min (111 atoms, 7 steps) on 16 vCPUs, summing to 4.6 h.", "r²SCAN single point, 24 runs (111 atoms): from 1.8 min (2×2×2 k-mesh) to 56 min (2×2×2 k-mesh, spin-polarised) on 16 vCPUs, summing to 5.2 h.", "r²SCAN single point (56 atoms, 16 k-points): 4.3 min on 4 vCPUs (Intel Xeon).", "Together these used 157 vCPU-hours.", "Its runs, timed or not, include those on the perfect crystal, but not any shared ones behind its element's energy."]}}